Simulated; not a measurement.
{"formula": "Sr3As4", "space_group": "Fdd2", "property": "barrier to an atom's migration", "of": {"atom": "Sr", "mechanism": "vacancy", "path": "the easiest"}, "method": {"name": "r²SCAN+rVV10 in a supercell, on paths from nudged elastic bands in the learned potential PET-MAD", "program": "The DFT code, with UPET 0.3.1 and ASE 3.30 for the paths", "known_error": ""}, "notes": ["The barrier is the least energy, above the lowest form of one isolated vacancy, at which the hops that were found join into an endless path. The energy to make the vacancy, its binding to other defects, and zero-point motion are left out.", "The supercell has 56 atoms and repeats every 12.0 Å, with the crystal's lattice held. The supercell is neutral, but its vacancy may pass charge to the crystal's bands, and a real one may be charged.", "The potential's own figures and the size corrections come from structures that the learned potential PET-MAD relaxed and DFT didn't. The potential was trained on r²SCAN.", "Each energy has its own size correction, for the strain between the defect and its periodic copies, which the potential finds in a cell of 224 atoms.", "For such a defect a potential can be much farther from DFT than for a simple ion in a salt.", "An element's sites are numbered in the order in which the structure lists them.", "The search follows a limited number of forms and hops, and can miss a lower path.", "Fixed settings of the search for hops, unless a run says otherwise: BFGS relaxes the defect's forms to 0.015 eV/Å or for 150 steps, whichever comes first. Each hop is first relaxed halfway along, in up to 5 of the roomiest ways past the atoms in between. Only hops that may bear on a barrier, and a few more, get a band, by one of those ways. Another way gets one only if its middle lies below that band's top, so a lower way can be missed. A band starts with 5 to 9 images between its ends, and has springs of 1 eV/Å² and the improved tangent. FIRE moves it to 0.3 eV/Å or for 25 steps, and then, with its top image climbing and looser limits for the others, to 0.04 eV/Å or for 80 steps. A band that passes a resting place is split there. A top image that hasn't settled is then moved on its own, by BFGS. A hop is given up if its ends relax to other places, if over 0.12 eV/Å is left on its top image, or if an atom jumps over 2.2 Å between images. In a larger cell BFGS relaxes each form and saddle to 0.01 eV/Å or for 110 steps, with a saddle kept from moving along its unstable mode, or along its band if none is found. It counts as lost there if its fastest atom's distance to one of its 4 nearest neighbours changes by over 0.3 Å. Any band still running 120 minutes into the search is stopped, and so is any relaxation at 180 minutes.", "Fixed settings of the denser bands in PET-MAD: up to 12 hops that still have no saddle, and may decide the easiest path or the barrier that was asked for, get such bands from two starts, and keep the lower. Those have 7 to 35 images between their ends, whatever number the run has set, and springs of 5 eV/Å². FIRE moves them whole for up to 250 steps, and only then do their top images climb, by BFGS. They are given up 220 minutes into the search, and in this potential the search's other two limits on time are 180 minutes longer than usual.", "Fixed settings of DFT's correction of a hop: it takes up to 10 quasi-Newton steps, which start from the potential's force constants and move no atom over 0.2 Å. They end once the next is predicted to change the energy by under 0.02 eV, or 0.06 after the last that is allowed, and that change is added. A saddle whose first forces reach 0.15 eV/Å (rms) is also tested by a step off it, if any step is left."], "caution": "Some of these results are doubtful; see the notes after them.", "structure": {"cell": {"a": 14.845, "b": 17.854, "c": 5.975}, "sites": [["Sr", "8a", 0, 0, 0], ["Sr", "16b", 0.002, 0.1672, 0.4745], ["As", "16b", 0.0859, 0.3299, 0.4811], ["As", "16b", 0.0859, 0.4978, 0.001]], "relaxed_in": "r²SCAN+rVV10", "starting_structure": "a measured one from the Crystallography Open Database"}, "values": {"barrier_eV": 1.06, "path_crosses_the_crystal": "in the ac plane", "hops_calculated_in_DFT": [{"between": "Sr1 and Sr2", "length_Å": 4.19, "saddle_above_the_lowest_form_eV": 1.04}, {"between": "Sr2 and Sr2", "length_Å": 4.2, "saddle_above_the_lowest_form_eV": 1.06}, {"between": "Sr1 and Sr2", "length_Å": 4.33, "saddle_above_the_lowest_form_eV": 1.25}], "neighbours_of_the_moving_atom": {"at_the_limiting_saddle": "5 As at 3.01 to 3.40 Å and 2 Sr at 3.63 to 4.16 Å", "nearest_other_atom_there": "As at 4.28 Å", "nearest_As_there_had_they_not_moved": "2.31 to 3.64 Å", "nearest_As_when_it_is_on_its_lattice_site": "8 at 3.16 to 3.30 Å"}, "size_correction_in_the_barrier_eV": 0.02, "by_the_learned_potential_alone": {"barrier_eV": 1.07, "energies_along_the_limiting_hop_without_size_correction_eV": [0.16, 0.36, 0.7, 0.92, 1.02, 1.05, 0.86, 0.39, 0.15], "limiting_hop_bows_by_Å": 0.7}}, "ground_state": {"method": "r²SCAN+rVV10", "program": "dft", "energy_above_hull_meV_per_atom": 0, "magnetic_order": "none"}, "notes_on_the_results": {"notes": ["As the potential relaxes it, without DFT, the vacancy is lowest at Sr1. It is 0.17 eV higher at Sr2.", "With the vacancy at rest the supercell has an empty level that is no higher than the top of the crystal's valence band, so the vacancy itself is probably charged.", "The supercell's net moment is 0.7 μB with the vacancy at rest, and 0.8 at the saddle. Each was started from one pattern of spins, and other states of the spins or orbitals, which weren't searched, could shift the barrier.", "On the potential's vacancy and saddle, r²SCAN+rVV10 found forces of 0.10 eV/Å (rms). Relaxing them in r²SCAN+rVV10 moved atoms by up to 0.11 Å. That took 1 step for the vacancy and 1 step for the saddle.", "Of 15 candidate hops, the potential has a finished band for 6. With no correction for the cell's size, it has the limiting hop's top at 1.05 eV. The lowest hops that this calculation left to the potential are one from Sr1 to Sr2, of 4.12 Å, with its top at 1.51 eV; one from Sr1 to Sr2, of 4.35 Å, at 1.58 eV; one from Sr2 to Sr2, of 4.28 Å, at 1.81 eV. Those with no finished band include one from Sr1 to Sr1, of 5.99 Å along ⟨111⟩, whose roughly relaxed middle lies at 3.30 eV.", "Joining hops into one network in all three directions takes 1.24 eV, by a calculation that rests partly on structures which only the potential relaxed.", "In the supercell the potential has 1.05 eV for the saddle that limits its own easiest path, and on the same structures, with no atom moved, a second potential, PET-OMat, has 1.09 eV.", "The remaining notes are on the crystal's structure and ground state.", "At its size, the gap in r²SCAN+rVV10 is typically 20 to 40% too narrow, by our tests, and can be under half the real one."]}, "run_times": {"this_property": ["The learned potential PET-MAD, relaxations and nudged elastic bands for a vacancy's hops, then single points of the smaller cell in PET-OMat (55 atoms, at least 6 paths, minima and saddles relaxed again with 223 atoms): 3.1 min on 16 vCPUs (AMD EPYC).", "The learned potential PET-MAD, finite-difference Hessian to precondition DFT's steps, 4 runs (55 atoms): 30 to 39 s each on 4 vCPUs (Intel Xeon), summing to 2.3 min.", "r²SCAN+rVV10 single point, 8 runs (55 atoms, 4 k-points, spin-polarised): 22 to 45 s each on 16 vCPUs (AMD EPYC), summing to 4.5 min.", "Together these used 2.2 vCPU-hours."]}}